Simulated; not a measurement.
{"formula": "Rb2BaOs2O7", "space_group": "I4/mmm", "property": "electric field gradients and quadrupole couplings", "method": {"name": "r²SCAN", "program": "dft", "known_error": "These runs use the DFT code's usual PAW data, as the ground state did."}, "notes": ["The gradients are for atoms at rest. Vzz is the tensor's principal value of largest size. A coupling is the size of eQVzz/h, for the isotope's tabulated quadrupole moment Q (Stone, IAEA, INDC(NDS)-0833, 2021). A site's number counts its element's sites in the structure's order.", "Spin–orbit coupling is left out, which can move the gradients at and beside Os. In our tests it moved some heavy elements' by next to nothing, and Bi's in Bi₂Se₃ by over half.", "We haven't compared a gradient at Os with measurement, so the known error doesn't cover it.", "The gradients are those of the magnetic state, whose order, uneven filling of the orbitals or slight distortion can give a site a gradient or an asymmetry that the structure's symmetry forbids. Where it makes a site's atoms differ, the largest is given. An NQR line leaves out the hyperfine field of that order, which would split it.", "The gradient at Os depends on how its open d shell is filled, which spin–orbit coupling, left out here, can change. In our tests on four salts of Fe with nearly degenerate d orbitals, the splittings were mostly 1.6 to 3 times too large.", "The remaining notes are on the crystal's structure and ground state.", "With spin–orbit coupling a gap in r²SCAN is usually too narrow, so it needn't be nearer the real one than the gap without.", "The magnetic orders were compared without spin–orbit coupling, which is strong on Os, and can change which is lowest.", "r²SCAN can choose the wrong magnetic order, or give one to a crystal that really has none."], "caution": "The crystal's structure or ground state is in some doubt; see the notes after the results.", "values": {"sites": {"Rb": {"Vzz_1e21_V_per_m2": 3.2, "asymmetry": 0.0, "isotope": "87Rb", "quadrupole_coupling_size_MHz": 10.3, "highest_NQR_line_MHz": 5.17}, "Ba": {"Vzz_1e21_V_per_m2": 2.29, "asymmetry": 0.0, "isotope": "137Ba", "quadrupole_coupling_size_MHz": 13.1, "highest_NQR_line_MHz": 6.54}, "Os": {"Vzz_1e21_V_per_m2": -17.8, "asymmetry": 0.0, "Vzz_axis": "along c (towards a neighbouring O)", "isotope": "189Os", "quadrupole_coupling_size_MHz": 370, "highest_NQR_line_MHz": 185}, "O1": {"Vzz_1e21_V_per_m2": 9.03, "asymmetry": 0.0, "isotope": "17O", "quadrupole_coupling_size_MHz": 5.59, "highest_NQR_line_MHz": 1.68}, "O2": {"Vzz_1e21_V_per_m2": 7.63, "asymmetry": 0.0, "isotope": "17O", "quadrupole_coupling_size_MHz": 4.72, "highest_NQR_line_MHz": 1.42}, "O3": {"Vzz_1e21_V_per_m2": 11.4, "asymmetry": 0.15, "isotope": "17O", "quadrupole_coupling_size_MHz": 7.04, "highest_NQR_line_MHz": 2.1}}}, "structure": {"cell": {"a": 3.948, "c": 22.432}, "sites": [["Rb", "4e", 0, 0, 0.1919], ["Ba", "2a", 0, 0, 0], ["Os", "4e", 0, 0, 0.4063], ["O", "2b", 0, 0, 0.5], ["O", "4e", 0, 0, 0.3235], ["O", "8g", 0, 0.5, 0.0892]], "relaxed_in": "r²SCAN", "starting_structure": "a calculated one from the Open Quantum Materials Database"}, "ground_state": {"method": "r²SCAN", "program": "dft", "energy_above_hull_meV_per_atom": 25, "magnetic_order": "antiferromagnetic"}, "notes_on_the_results": {"notes": ["By Löwdin's projections in the DFT code, Os's d orbitals hold 5.81 electrons, and dxy + dx²−y² − (dxz + dyz)/2 − dz² is −0.11, with z along the axis of Vzz. These counts move charge from anions to cations, so they compare only between sites with like neighbours, and to about 0.03 electron. A positive imbalance makes Vzz more positive, but uneven p orbitals, which aren't counted, often outweigh it.", "The remaining notes are on the crystal's structure and ground state.", "Without a U, the gap in r²SCAN of a compound with moments on an open d shell can be several times too narrow."]}, "run_times": {"this_property": ["r²SCAN single point with electric field gradients (24 atoms, 128 k-points, spin-polarised): 2.5 min on 4 vCPUs (Intel Xeon).", "r²SCAN single point (24 atoms, 128 k-points, spin-polarised): 51 s on 16 vCPUs (Intel Xeon).", "Together these used 23 vCPU-minutes."]}}